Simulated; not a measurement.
{"formula": "V6GaSb", "space_group": "Amm2", "property": "magnetic ground state among collinear orders", "method": {"name": "r²SCAN", "program": "dft", "known_error": "On metals of V to Ni other than oxides and halides in our tests, it told rightly whether a magnet has a net moment or is an antiferromagnet in 82 of 96, made strong magnets' net moments 14% too large on average, and gave moments to 13 of 22 that have no magnetic order. Its competing phases and elements may have used any of our builds. Put on one zero, their energies agreed within 0.13 meV per atom in nine of ten, but about one magnetic run in fifty ended in another state."}, "notes": ["The moments are spins alone, and a site's is that within a sphere whose radius is about 0.4 of its atom's shortest bond.", "A label such as V1 counts that element's sites, in the structure's order.", "The values with spin–orbit coupling rest on a further run, with no atom moved and the spins started along c. All the others leave it out.", "The polarisation is averaged over about 0.1 eV.", "Moments that are too large can reverse the polarisation's sign, as they do in iron.", "In our tests r²SCAN made most magnetic metals' net moments too large, a few by over half. A weak moment can be several times too large, and even a large one may not be real."], "caution": "Some of these results are doubtful; see the notes after them.", "structure": {"cell": {"a": 4.36, "b": 5.84, "c": 9.014}, "sites": [["V", "2a", 0, 0, 0], ["V", "2b", 0.5, 0, 0.2629], ["V", "4d", 0, 0.2334, 0.2291], ["V", "4e", 0.5, 0.2483, 0.5324], ["Ga", "2a", 0, 0, 0.4753], ["Sb", "2b", 0.5, 0, 0.7876]], "relaxed_in": "r²SCAN", "starting_structure": "a calculated one from the Alexandria database"}, "values": {"magnetic_order": "ferrimagnetic", "kind_of_order_is_decided_in_this_method": false, "net_moment_μB_per_formula_unit": 0.95, "magnetisation_T": 0.097, "site_moments_μB": {"V1": -0.45, "V2": -0.37, "V3": 0.24, "V4": 0.6}, "spin_polarisation_at_fermi_level_percent": 5, "with_spin_orbit": {"sizes_of_spin_moments_μB": {"V": {"from": 0.21, "to": 0.58}}, "net_spin_moment_μB_per_formula_unit": 0.88}, "without_it_on_the_same_k_points": {"sizes_of_spin_moments_μB": {"V": {"from": 0.21, "to": 0.58}}, "net_spin_moment_μB_per_formula_unit": 0.88}, "list_of_orders": [{"order": "the ground state's order (spins opposed in all of the V1–V3 pairs at 2.47 Å and none of the V4–V4 pairs at 2.90 Å)", "energy_meV_per_magnetic_atom": 0}, {"order": "spins opposed in all of the V1–V3 pairs at 2.47 Å and none of the V4–V4 pairs at 2.90 Å (0.4 to 0.7 μB on only 5/6 of the V)", "energy_meV_per_magnetic_atom": 0.1}, {"order": "spins opposed in all of the V4–V4 pairs at 2.90 Å (0.4 μB on only 1/3 of the V)", "energy_meV_per_magnetic_atom": 4.1}]}, "ground_state": {"method": "r²SCAN", "program": "dft", "energy_above_hull_meV_per_atom": 76}, "notes_on_the_results": {"notes": ["By their coarse meshes of k-points, the list's energies can be several meV off.", "Another structure of this formula, one from the Materials Project in space group Pm-3, lies 28 meV per atom below the crystal.", "The magnetic order is undecided, since the lowest states are too close to rank with confidence. One of them has opposed spins and no net moment, and the values are for another. Spins are opposed in all of the V2–V4 pairs at 2.55 Å and in all of the V1–V4 pairs at 2.65 Å. DFT often gives a metal weak moments that the real one lacks, so this one's may not be real.", "This is the lowest state found from 37 collinear starts. The list's distances and energies, per magnetic atom, are from rougher runs with fewer k-points, on the structure relaxed from parallel spins. Some spins of a parallel start turned over by themselves, so there is no relaxed parallel state to compare with. The list leaves out the state without moments, which lies at +4.3. The atoms that count as magnetic here are 2/3 of the V."]}}